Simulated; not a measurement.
{"series": "β-Hydride elimination from X in W(NtBu)2X2, in the gas", "what_changes": "the ligand X", "about": "These values are gathered from the members' own records, and the series may have further members that aren't given here. A pair of members is compared in the methods that have both. The methods disagree on it if two put it in opposite orders, each by more than any stated margin, and it's otherwise too close to tell if one is within that margin. Signs are counted likewise. A percentage is null where the mean size is within the margin. Agreement between methods doesn't show that they're right.", "quantities": [{"quantity": "the reaction's enthalpy at 298 K, in kJ/mol", "methods_and_checks": ["Single points, in Gaussian bases, on PBE0-D3(BJ) structures, with shared vibrational and spin–orbit terms. CCSD(T) is in a triple-zeta basis, with MP2's correction to quadruple zeta. A member may never have been made. The check that follows covers only the members that are marked as within it. On 16 measured enthalpies of reductive elimination (of H2, CH4, SiH4 or a halogen, mostly from groups 13 and 14), ωB97M-V is off by a mean of 11 kJ/mol (3.7%), and passes the marks that were set beforehand."], "members": [{"member": "W(NtBu)2Et2 (X = Et)", "ωB97M-V": 113.4, "PBE0-D3(BJ)": 128.2, "r²SCAN-D4": 122.9, "ωB97M(2)": 113.5, "CCSD(T)": 110.5}, {"member": "W(NtBu)2(NMe2)2 (X = NMe2, dimethylamido)", "ωB97M-V": 151.6, "PBE0-D3(BJ)": 168.7, "r²SCAN-D4": 163.9, "ωB97M(2)": 157.5}, {"member": "W(NtBu)2(OiPr)2 (X = OiPr, isopropoxo)", "ωB97M-V": 140.1, "PBE0-D3(BJ)": 149.8, "r²SCAN-D4": 151.2, "ωB97M(2)": 144.9}], "agreement": {"margin": 4.0, "all methods": {"on_each_member's_sign": {"agree": 3, "disagree": 0}, "on_each_pair's_order": {"agree": 3, "disagree": 0}}, "PBE0-D3(BJ) against ωB97M-V": {"on_each_member's_sign": {"agree": 3, "disagree": 0}, "on_each_pair's_order": {"agree": 3, "disagree": 0}, "mean_difference": 13.9, "mean_absolute_difference_as_percent_of_the_mean_size": 10.3, "mean_absolute_difference_in_changes_between_members_as_percent_of_their_mean_size": 19.4}, "r²SCAN-D4 against ωB97M-V": {"on_each_member's_sign": {"agree": 3, "disagree": 0}, "on_each_pair's_order": {"agree": 3, "disagree": 0}, "mean_difference": 11.0, "mean_absolute_difference_as_percent_of_the_mean_size": 8.1, "mean_absolute_difference_in_changes_between_members_as_percent_of_their_mean_size": 7.3}, "ωB97M(2) against ωB97M-V": {"on_each_member's_sign": {"agree": 3, "disagree": 0}, "on_each_pair's_order": {"agree": 3, "disagree": 0}, "mean_difference": 3.6, "mean_absolute_difference_as_percent_of_the_mean_size": 2.7, "mean_absolute_difference_in_changes_between_members_as_percent_of_their_mean_size": 15.2}}}, {"quantity": "the saddle point's enthalpy over the separate reactants at 298 K, in kJ/mol", "methods_and_checks": ["Single points, in Gaussian bases, on PBE0-D3(BJ) structures, with shared vibrational and spin–orbit terms. CCSD(T) is in a triple-zeta basis, with MP2's correction to quadruple zeta. A member may never have been made. The check that follows covers only the members that are marked as within it. A check on 9 measured activation energies (of β-hydride elimination from alkyls of B, Al and Ga, and of the decay of SiH4, Si2H6 and GeH4) missed its marks, as only 5 gave a saddle in PBE0. With ωB97M-V added for such saddles, 9 of the same cases give one, and ωB97M-V is off by a mean of 10 kJ/mol (6.3%), and most on Si2H6, whose saddle lies under its products. Its changes between like molecules are 83% off, and too few are clear for a verdict."], "members": [{"member": "W(NtBu)2(NMe2)2 (X = NMe2, dimethylamido)", "ωB97M-V": 210.1, "PBE0-D3(BJ)": 213.2, "r²SCAN-D4": 201.0, "ωB97M(2)": 206.3}, {"member": "W(NtBu)2(OiPr)2 (X = OiPr, isopropoxo)", "ωB97M-V": 153.0, "PBE0-D3(BJ)": 158.6, "r²SCAN-D4": 152.8, "ωB97M(2)": 149.4}], "agreement": {"margin": 4.0, "all methods": {"on_each_member's_sign": {"agree": 2, "disagree": 0}, "on_each_pair's_order": {"agree": 1, "disagree": 0}}, "PBE0-D3(BJ) against ωB97M-V": {"on_each_member's_sign": {"agree": 2, "disagree": 0}, "on_each_pair's_order": {"agree": 1, "disagree": 0}, "mean_difference": 4.35, "mean_absolute_difference_as_percent_of_the_mean_size": 2.4, "mean_absolute_difference_in_changes_between_members_as_percent_of_their_mean_size": 4.4}, "r²SCAN-D4 against ωB97M-V": {"on_each_member's_sign": {"agree": 2, "disagree": 0}, "on_each_pair's_order": {"agree": 1, "disagree": 0}, "mean_difference": -4.65, "mean_absolute_difference_as_percent_of_the_mean_size": 2.6, "mean_absolute_difference_in_changes_between_members_as_percent_of_their_mean_size": 15.6}, "ωB97M(2) against ωB97M-V": {"on_each_member's_sign": {"agree": 2, "disagree": 0}, "on_each_pair's_order": {"agree": 1, "disagree": 0}, "mean_difference": -3.7, "mean_absolute_difference_as_percent_of_the_mean_size": 2.0, "mean_absolute_difference_in_changes_between_members_as_percent_of_their_mean_size": 0.4}}}]}